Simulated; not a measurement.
{"formula": "GeOF2", "space_group": "C2/m", "property": "band gap", "method": {"name": "HSE06, without phonons or spin–orbit coupling, but for the values that name the coupling", "program": "dft"}, "notes": ["Coordinates of k are in the reciprocal axes of the conventional cell."], "caution": "The crystal's structure or ground state is in some doubt; see the notes after the results.", "values": {"band_gap_eV": 6.13, "gap_type": "indirect", "valence_top_at": "zone-boundary point k = (0.5, 0.5, 0)", "conduction_bottom_at": "Γ", "least_direct_gap_eV": 6.26, "least_direct_gap_at": "Γ", "band_gap_with_spin_orbit_eV": 6.13}, "structure": {"cell": {"a": 10.483, "b": 2.987, "c": 7.749, "beta": 121.35}, "sites": [["Ge", "4i", 0.0106, 0, 0.2531], ["O", "4i", 0.4116, 0, 0.1849], ["F", "4i", 0.1315, 0, 0.5106], ["F", "4i", 0.131, 0, 0.1653]], "relaxed_in": "r²SCAN+rVV10", "starting_structure": "a calculated one from the Open Quantum Materials Database"}, "ground_state": {"method": "r²SCAN+rVV10", "program": "dft", "energy_above_hull_meV_per_atom": 78, "band_gap_eV": 4.7, "magnetic_order": "none"}, "notes_on_the_results": {"notes": ["Spin–orbit coupling doesn't change the gap in r²SCAN on this structure, and so is taken not to change HSE06's.", "The remaining notes are on the crystal's structure and ground state.", "The crystal's relaxation moved far from the starting structure.", "Another structure of this formula, one from our own calculations in space group P2_1/c, whose strongest bonds, judged by their lengths, form layers, lies 68 meV per atom below the crystal."], "on_the_method": {"known_error": "In our tests on 19 crystals other than halides to which it gave over 6 eV, HSE06 missed the measured gap, mostly an edge of absorption, by 0.65 eV on average, and was usually too narrow."}}, "run_times": {"this_property": ["HSE06 single point with band energies (8 atoms, 54 k-points, bands at 4 k-points): 11 s on 16 vCPUs (AMD EPYC).", "r²SCAN single point, 2 runs (8 atoms): 7 s (108 k-points) and 11 s (400 k-points) on 4 vCPUs (AMD EPYC).", "r²SCAN single point with band energies, 2 runs (8 atoms, 108 k-points): 8 s (bands at 27 k-points) and 15 s (bands at 178 k-points) on 4 vCPUs (AMD EPYC).", "r²SCAN+SOC single point with band energies (8 atoms, 108 k-points, with a search for the band edges over many further k-points): 7 s on 16 vCPUs (AMD EPYC).", "Together these used 7.5 vCPU-minutes.", "Of these, the runs added for a study of the band edges with spin–orbit coupling (methods run: r²SCAN, r²SCAN+SOC) used 4.6 vCPU-minutes.", "A calculation may also rest on runs that weren't added for it."]}}